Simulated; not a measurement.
{"material": "amorphous Ti₆₇Hf₂₃Si₁₀ oxide", "family": "amorphous high-κ oxides", "design": {"base": "Ti", "second": "Hf", "second_percent": 23, "third": "Si", "third_percent": 10, "fourth": null, "fourth_percent": 0, "nitrogen": 0}, "nominal_atomic_percent": {"Hf": 7.67, "O": 66.67, "Si": 3.33, "Ti": 22.33}, "method": "One cell of this glass, which learned potentials quenched from the melt and DFT then relaxed. One cell's values scatter about the glass's. Springs kept the hot anions from pairing. So fast a quench leaves more disorder than a real glass has, and the composition may really crystallise or unmix. VASP then calculated the cells in r²SCAN+rVV10 at one k-point, without spin. A cell counts as relaxed if no force is over 0.15 eV/Å. A learned potential proposes how the ions follow a strain or a field, and directions in which it slides are pinned. That can leave one cell's modulus a fifth too high. The moduli are Voigt's averages, an upper bound. Neighbours are counted within 1.32 times the cation's usual distance to its three nearest anions, and their means are over the cations. The mean bond length averages each kind of bond's median. The formation energy is from the elements' crystals and molecules, whose runs had their own cutoff and k-meshes, with no correction. The electrons' responses are plain r²SCAN's. The spectrum is of independent electrons on a finer mesh, with the empty bands raised by HSE06's shift. Tauc's line is fitted where α is 30,000 to 200,000 per cm, and no gap is given where it ends well below the cells' lowest transitions. The index is at 633 nm, from ε∞ in a finite field, with that spectrum's dispersion.", "check_against_measurements": {"summary": "Against measurements on dense films and bulk glasses of oxides and oxynitrides, this method's mean error, and its root-mean-square error in a change, were: density 1% low and 5% (45 cases); Young's modulus 18% low and 21% (29 cases); index 1% high and 3% (34 cases); dielectric constant κ 3% low and 37% (76 cases); Tauc gap 13% low and 23% (31 cases, and 1 with no value). Over amorphous materials of all sorts, they were 1% high and 2% for 50 bond lengths, and 1% high and 13% for 53 coordination numbers. No formation energy or thermal conductivity was compared.", "properties": {"density": {"bar": "met", "least_change_taken_as_resolved": "12%"}, "Young's modulus": {"bar": "missed, with an error in a change of 21% (23% among films), against a bar of 11% and 64% for predicting no change", "least_change_taken_as_resolved": "26%"}, "refractive index": {"bar": "missed, with an error in a change of 4.1% among films, against a bar of 3.5% and 19% for predicting no change", "least_change_taken_as_resolved": "7%"}, "dielectric constant κ": {"bar": "missed, with an error in a change of 37% (45% among films), against a bar of 15% and 90% for predicting no change", "least_change_taken_as_resolved": "57%"}, "Tauc gap": {"bar": "missed, with an error in a change of 23%, against a bar of 9% and 39% for predicting no change", "least_change_taken_as_resolved": "26%"}, "mean bond length": {"bar": "missed, with an error in a change of 2.7% among films, against a bar of 2% and 22% for predicting no change", "least_change_taken_as_resolved": "4%"}, "mean coordination number": {"bar": "missed, with an error in a change of 13% (15% among films), against a bar of 10% and 69% for predicting no change", "least_change_taken_as_resolved": "17%"}}}, "atoms_in_the_cell": {"Hf": 7, "O": 66, "Si": 4, "Ti": 22}, "density_g_per_cm3": 4.773, "youngs_modulus_gpa": 119.219, "mean_coordination": 5.485, "mean_bond_length_angstrom": 1.946, "formation_energy_ev_per_atom": -3.33, "bulk_modulus_gpa": 94.76, "shear_modulus_gpa": 46.198, "failures": [], "structure_from_the_learned_potential": {"cubic_cell_side_angstrom": 10.636, "positions_angstrom": {"Hf": [[8.761, 8.071, 2.707], [3.474, 6.934, 5.154], [5.505, 1.227, 3.225], [5.641, 10.27, 6.048], [9.514, 3.132, 9.547], [0.703, 8.414, 7.496], [0.22, 6.618, 4.552]], "O": [[5.188, 9.758, 8.15], [3.951, 5.824, 6.882], [1.816, 2.274, 6.916], [1.251, 10.377, 1.807], [0.259, 9.325, 9.524], [7.236, 1.655, 2.292], [6.954, 8.921, 2.593], [3.839, 3.385, 6.133], [10.201, 6.752, 6.609], [3.367, 5.538, 10.512], [5.461, 3.23, 3.971], [1.7, 7.721, 5.789], [7.13, 8.983, 6.006], [6.941, 3.597, 6.3], [8.494, 10.509, 9.438], [6.893, 8.878, 10.113], [1.007, 6.857, 8.74], [4.908, 7.578, 1.146], [3.455, 1.247, 8.986], [5.362, 5.761, 4.771], [2.678, 2.48, 0.643], [6.605, 1.138, 5.03], [5.875, 1.147, 10.158], [9.055, 2.385, 5.115], [0.695, 10.539, 7.205], [7.589, 6.62, 1.724], [6.935, 4.202, 1.584], [2.62, 9.264, 7.985], [1.193, 0.849, 4.563], [9.441, 4.613, 0.38], [9.147, 4.697, 8.18], [0.236, 1.519, 9.59], [3.656, 0.615, 6.161], [4.339, 5.0, 2.398], [3.51, 1.584, 3.334], [5.684, 4.587, 8.077], [7.402, 3.495, 9.637], [10.355, 4.705, 4.788], [8.73, 2.014, 0.526], [10.609, 8.688, 3.712], [8.742, 7.337, 4.658], [9.513, 3.154, 2.712], [5.984, 5.822, 10.0], [1.981, 4.643, 1.616], [7.246, 6.388, 7.163], [4.966, 2.471, 1.375], [3.951, 7.735, 3.351], [2.087, 6.245, 3.701], [5.052, 10.041, 4.095], [1.517, 4.821, 6.781], [7.922, 4.656, 3.848], [9.094, 1.907, 7.805], [2.987, 10.076, 10.626], [8.276, 6.864, 9.649], [4.867, 10.553, 1.622], [2.251, 3.498, 3.984], [4.385, 8.42, 6.258], [1.972, 7.644, 1.125], [9.951, 6.314, 2.629], [6.799, 0.76, 7.467], [9.475, 8.643, 0.896], [9.448, 0.444, 2.78], [4.283, 7.438, 8.891], [3.175, 3.961, 8.679], [9.276, 8.759, 7.714], [0.691, 4.184, 9.367]], "Si": [[8.838, 1.758, 2.122], [4.093, 8.61, 7.861], [9.216, 3.735, 4.281], [2.595, 3.689, 7.18]], "Ti": [[1.479, 9.252, 0.398], [2.564, 1.966, 4.886], [5.159, 8.979, 2.515], [6.742, 2.702, 0.54], [2.535, 0.605, 7.589], [6.474, 7.263, 0.323], [4.333, 5.616, 8.893], [3.029, 6.465, 1.993], [5.31, 4.545, 6.232], [7.438, 5.38, 8.682], [6.654, 10.547, 9.117], [8.763, 5.087, 1.872], [6.033, 4.703, 3.297], [3.94, 1.052, 0.156], [3.247, 3.41, 2.422], [8.929, 8.62, 9.818], [0.238, 5.485, 7.91], [7.725, 2.045, 6.345], [2.184, 4.114, 10.448], [8.275, 7.696, 6.409], [0.41, 10.401, 3.35], [10.075, 0.445, 8.483]]}}, "structure_relaxed_by_dft": {"cubic_cell_side_angstrom": 10.649, "positions_angstrom": {"Hf": [[8.764, 8.076, 2.698], [3.476, 6.949, 5.165], [5.518, 1.216, 3.233], [5.633, 10.272, 6.072], [9.537, 3.143, 9.553], [0.709, 8.423, 7.501], [0.235, 6.631, 4.547]], "O": [[5.16, 9.805, 8.176], [3.957, 5.85, 6.917], [1.833, 2.28, 6.923], [1.263, 10.388, 1.765], [0.257, 9.32, 9.535], [7.245, 1.648, 2.286], [6.941, 8.914, 2.53], [3.873, 3.405, 6.159], [10.222, 6.757, 6.609], [3.377, 5.556, 10.55], [5.439, 3.227, 3.925], [1.703, 7.736, 5.793], [7.113, 8.97, 6.092], [6.929, 3.592, 6.32], [8.504, 10.513, 9.455], [6.879, 8.873, 10.087], [1.016, 6.862, 8.735], [4.884, 7.571, 1.161], [3.445, 1.268, 9.002], [5.355, 5.761, 4.781], [2.698, 2.492, 0.651], [6.588, 1.141, 5.045], [5.885, 1.153, 10.173], [9.046, 2.388, 5.134], [0.69, 10.557, 7.225], [7.595, 6.619, 1.726], [6.946, 4.2, 1.593], [2.607, 9.276, 8.007], [1.217, 0.812, 4.553], [9.461, 4.626, 0.379], [9.166, 4.713, 8.202], [0.234, 1.523, 9.597], [3.661, 0.616, 6.168], [4.361, 5.012, 2.383], [3.524, 1.567, 3.341], [5.679, 4.598, 8.125], [7.415, 3.522, 9.654], [10.362, 4.715, 4.789], [8.748, 2.029, 0.513], [10.644, 8.679, 3.668], [8.756, 7.392, 4.669], [9.503, 3.159, 2.719], [5.991, 5.857, 10.027], [2.0, 4.656, 1.628], [7.255, 6.344, 7.147], [4.977, 2.476, 1.371], [3.948, 7.749, 3.359], [2.101, 6.249, 3.714], [5.088, 10.028, 4.106], [1.537, 4.832, 6.784], [7.916, 4.658, 3.869], [9.088, 1.923, 7.835], [3.022, 10.076, 10.61], [8.296, 6.87, 9.639], [4.852, 10.577, 1.632], [2.291, 3.497, 3.992], [4.375, 8.433, 6.287], [1.995, 7.664, 1.116], [9.949, 6.326, 2.639], [6.815, 0.747, 7.481], [9.451, 8.649, 0.89], [9.48, 0.441, 2.759], [4.288, 7.469, 8.936], [3.175, 3.986, 8.7], [9.296, 8.761, 7.724], [0.703, 4.178, 9.373]], "Si": [[8.85, 1.755, 2.11], [4.086, 8.631, 7.895], [9.218, 3.739, 4.296], [2.615, 3.698, 7.193]], "Ti": [[1.51, 9.26, 0.361], [2.58, 1.937, 4.883], [5.142, 8.993, 2.518], [6.751, 2.712, 0.542], [2.531, 0.611, 7.606], [6.466, 7.292, 0.345], [4.332, 5.645, 8.925], [3.066, 6.489, 1.977], [5.325, 4.589, 6.277], [7.442, 5.384, 8.711], [6.657, 10.557, 9.131], [8.775, 5.097, 1.87], [6.036, 4.715, 3.303], [3.958, 1.061, 0.157], [3.282, 3.424, 2.434], [8.941, 8.623, 9.817], [0.244, 5.489, 7.902], [7.712, 2.039, 6.356], [2.19, 4.128, 10.474], [8.285, 7.682, 6.427], [0.432, 10.393, 3.319], [10.078, 0.456, 8.489]]}}, "run_times": ["melt and quench on the learned potential PET-MAD-S 1.6 (with VASP's single points, to correct its pressure), 6 runs (99 to 102 atoms): 7,202 to 9,181 s each on 4 vCPUs (AMD EPYC).", "r²SCAN+rVV10 relaxation in VASP, 6 runs (99 to 102 atoms): 314 to 2,814 s each on 16 vCPUs (AMD EPYC, Intel Xeon).", "r²SCAN response to a field in VASP, 4 runs (99 to 102 atoms): 887 to 2,087 s each on 16 vCPUs (AMD EPYC, Intel Xeon).", "r²SCAN+rVV10 force constants in VASP, 4 runs (99 to 102 atoms): 900 to 1,348 s each on 16 vCPUs (AMD EPYC, Intel Xeon).", "r²SCAN+rVV10 elastic constants in VASP, 6 runs (99 to 102 atoms): 947 to 2,650 s each on 16 vCPUs (AMD EPYC, Intel Xeon).", "HSE06 levels in VASP, 4 runs (99 to 102 atoms): 219 to 320 s each on 16 vCPUs (AMD EPYC, Intel Xeon).", "r²SCAN optical spectrum in VASP, 4 runs (99 to 102 atoms): 638 to 819 s each on 16 vCPUs (AMD EPYC, Intel Xeon)."]}